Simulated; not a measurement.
{"formula": "Mg6NiAg5", "space_group": "Immm", "property": "relaxed structure and formation energy", "method": {"name": "r²SCAN", "program": "dft", "known_error": "On alloys and other crystals with few anions or none in our tests, it missed measured formation enthalpies by 0.05 eV per atom and volumes by 1.5% on average. Its competing phases and elements may have used any of our builds. Put on one zero, their energies agreed within 0.13 meV per atom in nine of ten, but about one magnetic run in fifty ended in another state."}, "notes": ["A learned potential took the relaxation's first steps, and DFT finished it. No distortion of lower symmetry was looked for, except any that an order of spins or orbitals brings, so the crystal may be unstable against one.", "The hull is built from a list of measured and predicted phases of these elements, in the same method. Most of those were relaxed by a learned potential and then loosely by DFT, which in a few left the potential's cell as it was.", "In our tests the cohesive energies of 22 transition metals missed by 0.4 eV per atom on average, and a compound carries its elements' errors in proportion.", "The states at the Fermi level are averaged over about 0.1 eV.", "A label such as Mg1 counts that element's sites, in the structure's order.", "The formation energy is relative to hcp Mg, ferromagnetic fcc Ni and fcc Ag.", "Our list of phases has no other structure of this formula, so none was compared."], "structure": {"cell": {"a": 4.602, "b": 6.545, "c": 13.801}, "sites": [["Mg", "4g", 0, 0.2338, 0], ["Mg", "8l", 0, 0.2587, 0.3405], ["Ni", "2b", 0, 0.5, 0.5], ["Ag", "2c", 0.5, 0.5, 0], ["Ag", "4i", 0, 0, 0.1718], ["Ag", "4j", 0.5, 0, 0.3325]], "relaxed_in": "r²SCAN", "before_relaxation": {"source": "a calculated one from the Alexandria database", "space_group": "Immm", "cell": {"a": 4.622, "b": 6.726, "c": 13.81}, "sites": [["Mg", "4g", 0, 0.2317, 0], ["Mg", "8l", 0, 0.2596, 0.3401], ["Ni", "2b", 0, 0.5, 0.5], ["Ag", "2c", 0.5, 0.5, 0], ["Ag", "4i", 0, 0, 0.1723], ["Ag", "4j", 0.5, 0, 0.3337]]}}, "values": {"formation_energy_eV_per_atom": -0.172, "energy_above_hull_meV_per_atom": 28, "cohesive_energy_eV_per_atom": 2.61, "band_gap_eV": 0.0, "states_at_fermi_level_per_eV_per_atom": 0.33, "unenhanced_sommerfeld_coefficient_mJ_per_K2_per_mol_of_atoms": 0.79, "density_g_per_cm3": 5.94, "volume_Å3_per_atom": 17.32, "magnetic_order": "none", "dimensions_of_bonding": 3, "is_polar": false, "nearest_neighbours_Å": {"Mg–Ni": 2.71, "Mg–Ag": 2.78}, "neighbours": {"Mg1": "2 Ni at 2.76 Å, 6 Ag (2 at 2.82 and 4 at 2.89 Å) and 5 Mg (1 at 3.06 and 4 at 3.18 Å)", "Mg2": "1 Ni at 2.71 Å, 7 Ag at 2.78 to 2.88 Å and 3 Mg (1 at 3.16 and 2 at 3.18 Å)", "Ni": "8 Mg (4 at 2.71 and 4 at 2.76 Å) [cube]", "Ag1": "8 Mg (4 at 2.78 and 4 at 2.89 Å), 4 Ag at 3.26 Å and 2 Ni at 3.27 Å", "Ag2": "8 Mg (4 at 2.80, 2 at 2.82 and 2 at 2.88 Å) and 4 Ag (2 at 3.20 and 2 at 3.27 Å)", "Ag3": "8 Mg (6 at 2.86 and 2 at 2.89 Å) and 6 Ag (2 at 3.20, 2 at 3.26 and 2 at 3.27 Å)"}, "lowest_mixture_of_other_formulas": [{"formula": "MgAg", "space_group": "Pm-3m", "share_of_atoms": 0.833, "formation_energy_eV_per_atom": -0.211, "structure_is_from": "the Materials Project"}, {"formula": "Mg2Ni", "space_group": "P6_222", "share_of_atoms": 0.083, "formation_energy_eV_per_atom": -0.123, "structure_is_from": "the Materials Project"}, {"formula": "MgNi2", "space_group": "P6_3/mmc", "share_of_atoms": 0.083, "formation_energy_eV_per_atom": -0.167, "structure_is_from": "the Materials Project"}], "energy_above_that_mixture_meV_per_atom": 28}, "notes_on_the_results": {"notes": ["No lower state came from starting with parallel or opposed spins."]}, "run_times": {"relaxation_and_ground_state": ["The learned potential PET-OMat, first guess at the structure, which DFT may not use (12 atoms): 13 s on 4 vCPUs (Intel Xeon).", "r²SCAN single point, 8 runs (12 atoms): from 13 s (160 k-points, light settings) to 23 s (160 k-points, spin-polarised, light settings) on 4 vCPUs (AMD EPYC), summing to 2.4 min.", "r²SCAN single point, 5 runs: from 11 s (12 atoms, 480 k-points) to 37 s (24 atoms, 120 k-points, spin-polarised, light settings) on 16 vCPUs (AMD EPYC), summing to 2.2 min.", "r²SCAN relaxation, 2 runs (12 atoms): 10 s (200 k-points, 5 steps) and 19 s (480 k-points, 4 steps) on 16 vCPUs (AMD EPYC).", "r²SCAN single point with band energies (12 atoms, 192 k-points, bands at 175 k-points): 14 s on 16 vCPUs (AMD EPYC).", "Together these used 56 vCPU-minutes."]}}